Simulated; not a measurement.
{"formula": "NbCrSi", "space_group": "P-62m", "property": "relaxed structure and formation energy", "method": {"name": "r²SCAN", "program": "dft", "known_error": "On magnetic metals in our tests, it missed measured formation enthalpies by 0.08 eV per atom and volumes by 2% on average."}, "notes": ["A learned potential took the relaxation's first steps, and DFT finished it. No distortion of lower symmetry was looked for, except any that an order of spins or orbitals brings, so the crystal may be unstable against one.", "The hull is built from a list of measured and predicted phases of these elements, in the same method. Most of those were relaxed by a learned potential and then loosely by DFT, which in a few left the potential's cell as it was.", "In our tests the cohesive energies of 22 transition metals missed by 0.4 eV per atom on average, and a compound carries its elements' errors in proportion.", "The states at the Fermi level are averaged over about 0.1 eV.", "A label such as Si1 counts that element's sites, in the structure's order.", "The formation energy is relative to bcc Nb, antiferromagnetic bcc Cr and diamond Si.", "Our list of phases has no other structure of this formula, so none was compared.", "r²SCAN puts the magnetic metals Cr, Fe and Co too low in energy beside many of their compounds, so one that has been made can seem unstable, most of all where that element is among its competing phases. In our tests, the formation energies of CoSb, Co₂P, Zr₂Co, HfCo₂, FeGe, FeSi and Cr₃Si lay about 0.1 to 0.2 eV per atom above measured ones, but those of Pt's alloys with Cr or Fe (CrPt₃, FePt, FePt₃ and Fe₃Pt) lay about as far below.", "r²SCAN can give a metal moments that are too large, or that the real one lacks, and can choose the wrong order."], "structure": {"cell": {"a": 6.467, "c": 3.646}, "sites": [["Nb", "3f", 0.4157, 0, 0], ["Cr", "3g", 0.7552, 0, 0.5], ["Si", "1a", 0, 0, 0], ["Si", "2d", "1/3", "2/3", 0.5]], "relaxed_in": "r²SCAN", "before_relaxation": {"source": "a calculated one from the Materials Project", "space_group": "P-62m", "cell": {"a": 6.651, "c": 3.322}, "sites": [["Nb", "3f", 0.4046, 0, 0], ["Cr", "3g", 0.7464, 0, 0.5], ["Si", "1a", 0, 0, 0], ["Si", "2d", "1/3", "2/3", 0.5]]}}, "values": {"formation_energy_eV_per_atom": -0.464, "cohesive_energy_eV_per_atom": 5.33, "band_gap_eV": 0.0, "states_at_fermi_level_per_eV_per_atom": 0.48, "unenhanced_sommerfeld_coefficient_mJ_per_K2_per_mol_of_atoms": 1.14, "density_g_per_cm3": 6.53, "volume_Å3_per_atom": 14.67, "magnetic_order": "ferromagnetic", "kind_of_order_is_decided_in_this_method": true, "net_moment_μB_per_formula_unit": 2.19, "dimensions_of_bonding": 3, "is_polar": false, "nearest_neighbours_Å": {"Cr–Si": 2.41, "Nb–Si": 2.67}, "neighbours": {"Nb": "5 Si (4 at 2.67 and 1 at 2.69 Å), 6 Cr (2 at 2.85 and 4 at 2.97 Å) and 4 Nb at 3.37 Å", "Cr": "4 Si (2 at 2.41 and 2 at 2.49 Å), 2 Cr at 2.74 Å and 6 Nb (2 at 2.85 and 4 at 2.97 Å)", "Si1": "6 Cr at 2.41 Å and 3 Nb at 2.69 Å", "Si2": "3 Cr at 2.49 Å and 6 Nb at 2.67 Å"}, "shortest_distances_of_other_pairs_Å": {"Si–Si": 3.65}, "lowest_mixture_of_other_formulas": [{"formula": "Nb5Si3", "space_group": "I4/mcm", "share_of_atoms": 0.504, "formation_energy_eV_per_atom": -0.738, "structure_is_from": "the Materials Project"}, {"formula": "Cr3Si", "space_group": "Pm-3n", "share_of_atoms": 0.396, "formation_energy_eV_per_atom": -0.161, "structure_is_from": "the Materials Project"}, {"formula": "Nb2Cr4Si5", "space_group": "Ibam", "share_of_atoms": 0.099, "formation_energy_eV_per_atom": -0.41, "structure_is_from": "the Materials Project"}], "energy_above_that_mixture_meV_per_atom": 13}, "measured": ["Measured: density 6.6 g/cm³ (Fe2P type, direct density measurement)."], "run_times": {"relaxation_and_ground_state": ["r²SCAN single point, 14 runs (9 atoms): from 5 s (432 k-points, light settings) to 8.0 min (432 k-points, spin-polarised, light settings) on 4 vCPUs, summing to 24 min.", "r²SCAN single point, 22 runs (spin-polarised): from 7 s (18 atoms, 6×6×6 k-mesh, light settings) to 12 min (18 atoms, 480 k-points) on 16 vCPUs, summing to 38 min.", "r²SCAN relaxation, 7 runs (spin-polarised): from 18 s (9 atoms, 360 k-points, 3 steps) to 14 min (18 atoms, 144 k-points, 5 steps) on 16 vCPUs, summing to 24 min.", "r²SCAN relaxation, with its SCF unconverged (18 atoms, 144 k-points, spin-polarised): 85 s on 16 vCPUs (AMD EPYC).", "r²SCAN single point with band energies (9 atoms, 896 k-points, bands at 148 k-points, spin-polarised): 31 s on 16 vCPUs (AMD EPYC).", "Together these used 19 vCPU-hours."]}}